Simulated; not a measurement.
{"title": "A matched pair for the selective deposition of Mo: MoO₂Cl₂, with aniline as the inhibitor, on H-covered Co and on HfO₂", "precursor": "MoO₂Cl₂ [dichlorodioxomolybdenum]", "inhibitor": "aniline", "co-reactant": "H₂ [hydrogen]", "series": ["Selective deposition: MoO₂Cl₂ [dichlorodioxomolybdenum], after aniline, on two surfaces. The first is each member in turn, and the second is amorphous HfO₂ with 6.7 OH per nm²"], "method": "Plane-wave PAW DFT, on periodic slabs. Learned potentials quenched any glass and proposed the poses and paths, and r²SCAN+rVV10 refined the lowest, so it gives the structures, bond lengths and charges. The other functionals' energies are single points on those structures, with hybrids only where the slab has a gap. A lower pose or path may exist, and only a few sorts of first reaction were searched. On a layer those were up to three sorts at what is left of the surface, and one attack on the inhibitor.", "known_errors": "Such calculations failed our test of whether they predict a measured selectivity. A kinetic rule, which we fixed beforehand, turned their energies into a call of growth on one surface, on the other, or with no selectivity. It was right for 22 of 50 published cases (44%), where always saying “no selectivity” is right for 25. Of the 25 selective cases it got 6 and had 3 backwards, and it called 9 of the other 25 selective. Where all the functionals agreed it was right for 19 of 38. On 24 further cases it got 11, as does that same guess. This tests the slabs, the energies and that rule together, and says nothing of any one energy's accuracy. The simpler comparisons of rates that are given here weren't tested themselves, and neither they nor the methods' agreement should be read as a forecast of whether or where a film grows. Each surface is one small, ideal patch, which is taken to stay as it is. A rate is that of the most reactive site that was found, however scarce, so a face with few such sites can seem as reactive as one with many. Steps, grain boundaries, dirt, later reactions, the precursor's decomposition in the gas and the growth of nuclei are left out, so a ratio of first steps' rates isn't a film's selectivity. This method's transition states missed our check against measurements: r²SCAN+rVV10 put 18 of 19, mostly of small molecules on silicon and metals, lower against the gas than experiments do, and was off by 0.38 eV on average (76% of their mean size, or 3.7 decades in a rate at 250 °C), and rev-vdW-DF2 by 0.30 eV (59%). A second check judged r²SCAN+rVV10's mean errors by pass marks that we fixed beforehand. Its measurements are mostly of small molecules, and its desorptions mostly of weakly bound ones, near 200 K. The 55 free-energy barriers to desorption from metals were 22% off, mostly too high, which passes, but is no better than guessing one value for all (rev-vdW-DF2 was 30% off, mostly too low, and misses). Without Au and Ag r²SCAN+rVV10's error is 32%, which would miss. The 31 on bare oxides and graphite were 18% off, which passes (rev-vdW-DF2 was 29% off, and misses). The 20 prefactors of desorption were 1.5 decades off, mostly too high, which only just passes, but is no better than guessing one value for all. The 16 free-energy barriers to a first reaction on metals were 26% off, mostly too low, which misses (rev-vdW-DF2 was 26% off, mostly too low, and misses). The 14 free-energy barriers to a layer's decomposition on metals were 51% off, mostly too high, which misses, and is no better than guessing one value for all (rev-vdW-DF2 was 50% off, and misses). The worst was four times too high, in a perfect layer that left its fragments no free site, and 3 more layers gave no value. The 10 chances that a precursor reacts at a collision were 4.2 decades off, too high in 8, which misses, and is no better than guessing one value for all (rev-vdW-DF2 was 4.0 decades off, too high in 8, and misses). About half of those references are our estimates from the dose that saturates a face, whereas the calculation is for its best site. The 12 chances that H₂ or CH₄ reacts at a collision with a metal were 1.6 decades off, too high in 12, which passes (rev-vdW-DF2 was 1.0 decades off, too high in 10, and passes). The 43 full layers' densities were 27% off, which misses. On metals the outcome was right for 42 of 43 molecules that react on heating, and 18 of 27 that leave whole, which misses. Another 5 of its slowest cases hadn't ended. No rate was checked for a precursor of Mo, Ru or Hf, on a native oxide, or for any precursor on a layer.", "definitions": "Energies are electronic ones, in eV, with no zero-point term. A binding energy, a top and a reaction energy count from the surface and the molecule apart, and are negative where they lie lower. A reaction's top is its highest saddle, or what stands in for one, and its products may lie higher still. Its barrier is that top above the whole molecule's bound state, as it's given. No barrier was searched between that state and the gas or a path's start, so the desorption barrier is taken as the binding's size. A reaction's values are those of the site where its path was followed, and its product may lie lower at another. A table of the fastest reaction's rates takes each method's own fastest at each temperature. But on a layer each reaction's way in from the gas was followed too, and gives the top where it's the harder step. A layer's loss counts from the intact layer, with any co-reactant apart. It's that of one of the better-held molecules, so a weaker one may go sooner, and the last ones later. A method that has no value for it is given r²SCAN+rVV10's in the fates. Those and the uptakes are a freshly dosed layer's, before any co-reactant. A star marks what is bound to the surface, and ·H a molecule or ligand that has taken up a hydrogen.", "rates": {"about": "Rates are by transition-state theory, from each named method's energies on r²SCAN+rVV10's structures, with a value for each temperature. The spread is the range of the methods' logarithms. rev-vdW-DF2 and optB88-vdW are close kin, so their agreement shows little. Gases are ideal, with their translation, rigid rotation, symmetry number and spin. Calculated vibrations are r²SCAN+rVV10's harmonic ones, of the whole molecule and of the surface's light atoms that it engages. A small imaginary one counts as real, and any under 50 cm⁻¹ is raised to that. Vibrations from the clean face are r²SCAN+rVV10's harmonic ones for the same sort of state without the inhibitor, so they leave out any entropy that crowding takes. Estimated vibrations come from a rule of ours, which turns a gas's rigid motions into soft vibrations and is fitted to calculated ones, so their prefactors are only typical ones. On 919 calculated states, most of them outside that fit, it misses the free energy's thermal part by 12% on average (about 13-fold in a rate at 280 °C), and by far more with bulky ligands, so it's shifted to match a like calculated state where there is one. Every site is taken to cover 0.2 nm², to match the calculated one, to ignore its neighbours and to trap each molecule that strikes it while it's empty. Desorption follows from that by detailed balance. “At once” marks a constant over kT/h, about 10¹³ s⁻¹, where this theory fails and no spread is given. A reaction's rate is how fast an unreacted site is converted for good, if that were its only reaction. A product can fall back until its by-product leaves, or until a further step uses it up, which is assumed to take a second. Only the time that a site spends unreacted is counted, so a rate can exceed that step's. A layer's group that leaves as a molecule counts as lost only once it's in the gas. An H atom that splits off an arriving molecule on a metal is assumed not to return. The rate includes the wait for a molecule, so it can't exceed the collisions, and methods that all reach that limit may still differ on the barrier. Tunnelling, other conformers and a weakly bound molecule's free gliding are left out, so the spread isn't the whole error. These are single steps on an ideal face, and not rates of growth.", "celsius": [250, 400, 550], "pressures_Pa": {"precursor": 10, "inhibitor": 100, "co-reactant": 100}}, "surfaces": {"H-covered Co": {"is": "Co(0001), with a full layer of H in fcc hollows", "work_function_eV": {"r²SCAN+rVV10": 4.83}}, "HfO₂": {"is": "amorphous HfO₂ with 6.7 OH per nm²", "note": "This is one patch of 1.2 nm² of one glass, whose sites differ from each other and from other patches'.", "slab's_band_edges_from_the_vacuum_eV": {"r²SCAN+rVV10": {"highest_filled": -5.69, "lowest_empty": -1.4}, "HSE06-D3(BJ)": {"highest_filled": -6.39, "lowest_empty": -1.07}}}}, "precursor_on_the_clean_surfaces": {"H-covered Co": {"cell": "0.84 nm², 80 atoms before the gas, 3×3 k-points and 540 eV", "doubts": ["A ligand's leaving with one of the face's H wasn't among the sorts that were searched, and its top might be lower."], "whole_molecule": {"held_by": "no bond or hydrogen bond, going by distances", "shortest_distances_Å": {"its O to the face's Co": 3.32}, "bader_charge_of_the_bound_molecule_e": -0.06, "binding_energy_eV": {"r²SCAN+rVV10": -0.46, "rev-vdW-DF2": -0.37, "optB88-vdW": -0.51, "spread": "0.14 eV (30%)"}, "vibrations": "calculated", "desorption": {"log10_rate_constant_per_second": {"r²SCAN+rVV10": [12.8, "at once", "at once"], "rev-vdW-DF2": ["at once", "at once", "at once"], "optB88-vdW": [12.4, "at once", "at once"]}}}, "fastest_reaction_by_r²SCAN+rVV10_at_400_C": {"equation": "MoO₂Cl₂ → MoO₂Cl* + Cl*", "doubts": ["Some of these results are doubtful; see the notes after them."], "sort": "scission of its Mo–Cl bond", "lengths_at_its_top_Å": {"Mo–Cl, parting": 3.66}, "bader_charge_of_the_gas's_atoms_at_its_end_e": -0.26, "barrier_eV": {"r²SCAN+rVV10": 1.26, "rev-vdW-DF2": 1.47, "optB88-vdW": 1.51, "spread": "0.25 eV (20%)"}, "reaction_energy_eV": {"r²SCAN+rVV10": 0.76, "rev-vdW-DF2": 0.96, "optB88-vdW": 0.85, "spread": "0.20 eV (26%)"}, "vibrations": "calculated and estimated", "log10_prefactor_per_second_at_400_C": 13.1, "notes_on_the_results": {"doubts": ["By r²SCAN+rVV10 at 400 °C its product mostly falls back, so its rate rests on the assumed further step, and would be higher if that is quicker, as when its parts move apart on the metal or one of them desorbs.", "Its top has no imaginary vibration among the atoms that were moved, so it's very flat, or needs more of the face to move."]}}, "log10_rate_of_the_fastest_reaction_per_site_per_second": {"r²SCAN+rVV10": [-20.4, -18.6, -17.4], "rev-vdW-DF2": [-22.4, -20.1, -18.6], "optB88-vdW": [-21.3, -19.3, -17.9], "spread": [2.0, 1.5, 1.2]}, "other_reactions": [{"equation": "MoO₂Cl₂ → MoOCl₂* + O*", "doubts": ["Some of these results are doubtful; see the notes after them."], "r²SCAN+rVV10": {"reaction_energy_eV": 1.74}, "notes_on_the_results": {"doubts": ["Its top is a constrained structure, and no saddle.", "At 400 °C its product mostly falls back."]}}]}, "HfO₂": {"cell": "1.19 nm², 105 atoms before the gas, 1×1 k-points and 540 eV", "doubts": ["Some of these results are doubtful; see the notes after them."], "whole_molecule": {"held_by": "2 bonds between its Mo and the face's O, 1 bond between its O and the face's Hf, 1 hydrogen bond between its Cl and the face's H and 1 hydrogen bond between its O and the face's H", "shortest_distances_Å": {"its Mo to the face's O": 2.07, "its O to the face's Hf": 2.21, "its Cl to the face's H": 2.14}, "its_most_stretched_bond": "Mo–Cl, by 9%", "bader_charge_of_the_bound_molecule_e": -0.22, "binding_energy_eV": {"r²SCAN+rVV10": -1.92, "rev-vdW-DF2": -1.5, "optB88-vdW": -1.7, "HSE06-D3(BJ)": -1.88, "ωB97M-V": -1.86, "spread": "0.42 eV (22%)"}, "vibrations": "calculated", "desorption": {"log10_prefactor_per_second_at_400_C": 18.1, "log10_rate_constant_per_second": {"r²SCAN+rVV10": [0.8, 4.7, 7.1], "rev-vdW-DF2": [4.8, 7.8, 9.7], "optB88-vdW": [3.0, 6.4, 8.5], "HSE06-D3(BJ)": [5.0, 7.4], "ωB97M-V": [1.4, 5.1, 7.5]}}}, "fastest_reaction_by_r²SCAN+rVV10_at_400_C": {"equation": "O–H* + MoO₂Cl₂ → O–MoO₂Cl* + HCl", "doubts": ["Some of these results are doubtful; see the notes after them."], "sort": "exchange of its Cl with the face's O–H", "lengths_at_its_top_Å": {"O–H, parting": 1.37, "H–Cl, forming": 1.44, "Mo–O, forming": 1.89}, "barrier_eV": {"r²SCAN+rVV10": 0.59, "rev-vdW-DF2": 0.48, "optB88-vdW": 0.54, "HSE06-D3(BJ)": 0.46, "ωB97M-V": 0.71, "spread": "0.25 eV (42%)"}, "reaction_energy_with_the_by_product_in_the_gas_eV": {"r²SCAN+rVV10": -1.02, "rev-vdW-DF2": -0.77, "optB88-vdW": -0.89, "HSE06-D3(BJ)": -1.1, "ωB97M-V": -1.01, "spread": "0.33 eV (32%)"}, "the_same_with_the_product_settled_to_a_lower_form_which_the_rates_do_not_use_eV": {"r²SCAN+rVV10": -1.22, "rev-vdW-DF2": -0.93, "optB88-vdW": -1.05, "HSE06-D3(BJ)": -1.31, "ωB97M-V": -1.21, "spread": "0.38 eV (31%)"}, "desorption_barrier_of_the_by_product_eV": {"r²SCAN+rVV10": 0.36, "rev-vdW-DF2": 0.33, "optB88-vdW": 0.36, "HSE06-D3(BJ)": 0.38, "ωB97M-V": 0.28, "spread": "0.10 eV (28%)"}, "vibrations": "calculated", "log10_prefactor_per_second_at_400_C": 12.4, "notes_on_the_results": {"doubts": ["An approximate top stands in for its transition state, so its rate is rough.", "Its top is a saddle that a separate search of ours found, and wasn't converged again here."]}}, "log10_rate_of_the_fastest_reaction_per_site_per_second": {"r²SCAN+rVV10": [4.2, 4.2, 4.1], "rev-vdW-DF2": [4.2, 4.2, 4.0], "optB88-vdW": [4.2, 4.2, 4.1], "HSE06-D3(BJ)": [4.2, 4.2, 4.1], "ωB97M-V": [4.2, 4.2, 4.1], "spread": [0.0, 0.0, 0.1]}, "other_reactions": [{"equation": "MoO₂Cl₂ → MoO₂Cl* + Cl*", "doubts": ["Some of these results are doubtful; see the notes after them."], "r²SCAN+rVV10": {"reaction_energy_eV": -1.87}, "notes_on_the_results": {"doubts": ["At 400 °C its product mostly falls back.", "One of its bonds parts where no saddle was located, so its saddle is that of another stage.", "Its saddle is very loose, or another motion's."]}}, {"equation": "O–H* + MoO₂Cl₂ → O–MoOCl₂(OH)*", "doubts": ["Some of these results are doubtful; see the notes after them."], "r²SCAN+rVV10": {"reaction_energy_eV": -1.96}, "notes_on_the_results": {"doubts": ["At 400 °C its product mostly falls back.", "Its reaction energy is that of a lower form of the product, to which no way was calculated."]}}], "notes_on_the_results": {"doubts": ["D3's coefficients for Mo switch near these structures, by a step of about 0.09 eV for each such atom, so HSE06-D3(BJ)'s values are less sure."]}}}, "inhibitor_on_the_clean_surfaces": {"H-covered Co": {"cell": "0.84 nm², 80 atoms before the gas, 3×3 k-points and 510 eV", "whole_molecule": {"held_by": "no bond or hydrogen bond, going by distances", "shortest_distances_Å": {"its C to the face's Co": 3.57}, "bader_charge_of_the_bound_molecule_e": 0.06, "binding_energy_eV": {"r²SCAN+rVV10": -0.71, "rev-vdW-DF2": -0.63, "optB88-vdW": -0.78, "spread": "0.15 eV (21%)"}, "vibrations": "calculated", "desorption": {"log10_prefactor_per_second_at_400_C": 16.3, "log10_rate_constant_per_second": {"r²SCAN+rVV10": [10.8, 12.0, 12.8], "rev-vdW-DF2": [11.6, 12.7, "at once"], "optB88-vdW": [10.1, 11.6, 12.4], "spread": [1.5, 1.1, null]}}}, "fastest_reaction_by_r²SCAN+rVV10_at_400_C": {"equation": "aniline → NHPh* + H*, by N–H scission", "doubts": ["Some of these results are doubtful; see the notes after them."], "sort": "scission of its N–H bond", "lengths_at_its_top_Å": {"N–H, parting": 1.6}, "bader_charge_of_the_gas's_atoms_at_its_end_e": -0.49, "barrier_eV": {"r²SCAN+rVV10": 2.12, "rev-vdW-DF2": 2.06, "optB88-vdW": 2.17, "spread": "0.11 eV (5%)"}, "top_eV": {"r²SCAN+rVV10": 1.4, "rev-vdW-DF2": 1.44, "optB88-vdW": 1.4, "spread": "0.04 eV (3%)"}, "reaction_energy_eV": {"r²SCAN+rVV10": 1.26, "rev-vdW-DF2": 1.29, "optB88-vdW": 1.2, "spread": "0.09 eV (7%)"}, "vibrations": "calculated", "log10_prefactor_per_second_at_400_C": 12.5, "notes_on_the_results": {"doubts": ["By r²SCAN+rVV10 at 400 °C its H could return within a second, so its rate holds only if that H is carried off."]}}, "log10_rate_of_the_fastest_reaction_per_site_per_second": {"r²SCAN+rVV10": [-11.7, -8.9, -7.0], "rev-vdW-DF2": [-12.0, -9.1, -7.2], "optB88-vdW": [-11.6, -8.8, -6.9], "spread": [0.4, 0.3, 0.3]}, "other_reactions": [{"equation": "aniline → C₆H₆N* + H*, by C–H scission", "r²SCAN+rVV10": {"reaction_energy_eV": 1.45}}]}, "HfO₂": {"cell": "1.19 nm², 105 atoms before the gas, 1×1 k-points and 540 eV", "whole_molecule": {"held_by": "1 bond between its N and the face's Hf and 1 hydrogen bond between its H and the face's O", "shortest_distances_Å": {"its N to the face's Hf": 2.45, "its H to the face's O": 1.93}, "bader_charge_of_the_bound_molecule_e": 0.05, "binding_energy_eV": {"r²SCAN+rVV10": -1.4, "rev-vdW-DF2": -1.18, "optB88-vdW": -1.42, "HSE06-D3(BJ)": -1.54, "ωB97M-V": -1.5, "spread": "0.36 eV (26%)"}, "vibrations": "calculated", "desorption": {"log10_prefactor_per_second_at_400_C": 18.1, "log10_rate_constant_per_second": {"r²SCAN+rVV10": [6.0, 8.7, 10.4], "rev-vdW-DF2": [8.1, 10.3, 11.7], "optB88-vdW": [5.8, 8.6, 10.3], "HSE06-D3(BJ)": [4.7, 7.7, 9.6], "ωB97M-V": [5.1, 8.0, 9.8], "spread": [3.4, 2.6, 2.1]}}}, "fastest_reaction_by_r²SCAN+rVV10_at_400_C": {"equation": "OH* + aniline → NHPh* + H₂O", "sort": "condensation of its N–H with the face's O–H group", "lengths_at_its_top_Å": {"N–H, parting": 1.44, "H–O, forming": 1.11, "Hf–N, forming": 2.28}, "barrier_eV": {"r²SCAN+rVV10": 1.07, "rev-vdW-DF2": 1.0, "optB88-vdW": 1.08, "HSE06-D3(BJ)": 1.08, "ωB97M-V": 1.2, "spread": "0.20 eV (19%)"}, "top_eV": {"r²SCAN+rVV10": -0.33, "rev-vdW-DF2": -0.18, "optB88-vdW": -0.34, "HSE06-D3(BJ)": -0.45, "ωB97M-V": -0.29, "spread": "0.27 eV (82%)"}, "reaction_energy_with_the_by_product_in_the_gas_eV": {"r²SCAN+rVV10": 0.28, "rev-vdW-DF2": 0.39, "optB88-vdW": 0.29, "HSE06-D3(BJ)": 0.1, "ωB97M-V": 0.25, "spread": "0.29 eV (104%)"}, "desorption_barrier_of_the_by_product_eV": {"r²SCAN+rVV10": 0.63, "rev-vdW-DF2": 0.58, "optB88-vdW": 0.65, "HSE06-D3(BJ)": 0.58, "ωB97M-V": 0.6, "spread": "0.07 eV (11%)"}, "vibrations": "calculated", "log10_prefactor_per_second_at_400_C": 13.3}, "log10_rate_of_the_fastest_reaction_per_site_per_second": {"r²SCAN+rVV10": [2.0], "rev-vdW-DF2": [0.3, 1.0, 1.2], "optB88-vdW": [1.1, 1.8, 2.0], "HSE06-D3(BJ)": [2.4, 3.2, 2.9], "ωB97M-V": [1.2, 2.0]}, "other_reactions": [{"equation": "aniline → aniline*, which only swaps a proton with the face", "doubts": ["Some of these results are doubtful; see the notes after them."], "r²SCAN+rVV10": {"reaction_energy_eV": -1.37}, "notes_on_the_results": {"doubts": ["At 400 °C its product mostly falls back.", "Its saddle is very loose, or another motion's.", "Bonds other than its own changed too, and the energies include that.", "Its product is the whole molecule again, so its energy is no scission's, and its rate is only that of the swap."]}}]}}, "inhibitor_layers": {"H-covered Co": {"no_layer": "No layer was built, since by r²SCAN+rVV10 the whole molecule leaves within a second even at 100 °C, and no reaction that was found would leave a lasting product within an hour at 1 kPa and up to 400 °C."}, "HfO₂": {"form": "a layer of C₆H₆N from aniline, held by N–Hf bonds, in place of some of the face's OH (aniline + OH* → C₆H₆N* + H₂O)", "molecules_in_the_cell": 5, "molecules_per_nm2": 4.2, "height_Å": 4.2, "bonds_to_the_face": {"N–Hf": {"for_each_molecule": 1.6, "mean_Å": 2.26}}, "share_of_the_face_hidden_from_above": 0.95, "widest_opening_from_above_Å": 1.2, "widest_opening_with_one_missing_Å": 2.3, "face's_protons_left_in_the_cell": {"O–H": 3}, "energy_of_adding_the_first_eV": {"r²SCAN+rVV10": 0.23, "rev-vdW-DF2": 0.34, "optB88-vdW": 0.24, "HSE06-D3(BJ)": 0.04, "ωB97M-V": 0.19, "spread": "0.30 eV (130%)"}, "loss_by_heat": {"equation": "C₆H₆N* + H* → aniline", "doubts": ["Some of these results are doubtful; see the notes after them."], "top_eV": {"r²SCAN+rVV10": 0.67, "rev-vdW-DF2": 0.63, "optB88-vdW": 0.62, "HSE06-D3(BJ)": 0.66, "ωB97M-V": 0.67, "spread": "0.05 eV (7%)"}, "reaction_energy_with_the_by_product_in_the_gas_eV": {"r²SCAN+rVV10": 1.11, "rev-vdW-DF2": 0.84, "optB88-vdW": 1.06, "HSE06-D3(BJ)": 1.26, "ωB97M-V": 1.13, "spread": "0.42 eV (38%)"}, "vibrations": "calculated and estimated", "log10_rate_per_molecule_per_second": {"r²SCAN+rVV10": [4.8, 7.6, 9.0], "rev-vdW-DF2": [6.7, 8.4, 9.4], "optB88-vdW": [4.2, 7.2, 9.0], "HSE06-D3(BJ)": [3.6, 6.8, 8.6], "ωB97M-V": [3.7, 6.9, 8.7], "spread": [3.1, 1.6, 0.8]}, "notes_on_the_results": {"doubts": ["A stretch of its way has no located saddle, and a higher one may lie there.", "Its top has no imaginary vibration among the atoms that were moved, so it's very flat, or needs more of the face to move.", "The layer is crowded, in that its weakest molecule gains 0.5 eV less than a lone one in r²SCAN+rVV10. Any one molecule's loss can relieve that, so a fast loss may only thin the layer."]}}, "loss_by_H₂": {"equation": "C₆H₆N* + H₂ → aniline + H*", "doubts": ["Some of these results are doubtful; see the notes after them."], "top_eV": {"r²SCAN+rVV10": 0.98, "rev-vdW-DF2": 1.0, "optB88-vdW": 1.02, "HSE06-D3(BJ)": 0.96, "ωB97M-V": 1.02, "spread": "0.06 eV (6%)"}, "reaction_energy_with_the_by_product_in_the_gas_eV": {"r²SCAN+rVV10": 1.56, "rev-vdW-DF2": 1.39, "optB88-vdW": 1.67, "HSE06-D3(BJ)": 1.59, "ωB97M-V": 1.56, "spread": "0.28 eV (18%)"}, "vibrations": "calculated", "log10_rate_per_molecule_per_second": {"r²SCAN+rVV10": [-6.9, -4.4, -3.0], "rev-vdW-DF2": [-6.7, -4.5, -3.0], "optB88-vdW": [-7.7, -4.7, -3.2], "HSE06-D3(BJ)": [-6.9, -4.2, -2.8], "ωB97M-V": [-7.1, -4.7, -3.2], "spread": [1.0, 0.5, 0.4]}, "notes_on_the_results": {"doubts": ["A path with a saddle 0.15 eV lower was passed over, for its poorer product or its other stages.", "The layer is crowded, in that its weakest molecule gains 0.5 eV less than a lone one in r²SCAN+rVV10. Any one molecule's loss can relieve that, so a fast loss may only thin the layer."]}}, "notes_on_the_results": {"doubts": ["At 200 °C, with the inhibitor at 100 Pa and what it gives off at 0.1 Pa, this layer's free energy is about 1.2 eV a cell above that of the clean face, by r²SCAN+rVV10 and a lone molecule's thermal terms. So it would fill only with more of the inhibitor, or less of that gas."]}}}, "precursor_on_a_full_layer": {"HfO₂": {"note": "These take the layer as given, though r²SCAN+rVV10 doesn't show it to stay at 250 or 400 or 550 °C.", "cell": "1.19 nm², with 160 atoms in the slab and its layer, 1×1 k-points and a cutoff of 540 eV", "doubts": ["Some of these results are doubtful; see the notes after them."], "not_searched": ["The clean face's reaction O–H* + MoO₂Cl₂ → O–MoOCl₂(OH)* wasn't searched here."], "whole_molecule": {"held_by": "hydrogen bonding of its O to an inhibitor's H", "shortest_distances_Å": {"its O to an inhibitor's H": 2.2}, "height_of_its_Mo_above_the_undisturbed_layer's_highest_heavy_atom_Å": -0.7, "bader_charge_of_the_bound_molecule_e": -0.09, "binding_energy_eV": {"r²SCAN+rVV10": -0.51, "rev-vdW-DF2": -0.35, "optB88-vdW": -0.58, "HSE06-D3(BJ)": -0.58, "spread": "0.23 eV (45%)"}, "vibrations": "estimated", "desorption": {"log10_rate_constant_per_second": {"r²SCAN+rVV10": [12.8, "at once", "at once"], "rev-vdW-DF2": ["at once", "at once", "at once"], "optB88-vdW": [12.2, "at once", "at once"], "HSE06-D3(BJ)": [12.2, "at once", "at once"]}}}, "fastest_reaction_by_r²SCAN+rVV10_at_400_C": {"doubts": ["Some of these results are doubtful; see the notes after them."], "sort": "exchange of its Cl with the face's O–H", "lengths_at_its_top_Å": {"O–H, parting": 1.41, "H–Cl, forming": 1.42, "Mo–O, forming": 1.82}, "barrier_eV": {"r²SCAN+rVV10": 0.57, "rev-vdW-DF2": 0.69, "optB88-vdW": 0.66, "HSE06-D3(BJ)": 0.83, "spread": "0.26 eV (46%)"}, "top_eV": {"r²SCAN+rVV10": 0.05, "rev-vdW-DF2": 0.34, "optB88-vdW": 0.08, "HSE06-D3(BJ)": 0.24, "spread": "0.29 eV"}, "reaction_energy_with_the_by_product_in_the_gas_eV": {"r²SCAN+rVV10": 0.06, "rev-vdW-DF2": 0.25, "optB88-vdW": 0.05, "HSE06-D3(BJ)": 0.14, "spread": "0.20 eV"}, "vibrations": "calculated and from the clean face and estimated", "log10_prefactor_per_second_at_400_C": 10.7, "notes_on_the_results": {"doubts": ["Its saddle wasn't followed down to the reactants and the products.", "In the learned potential its products didn't keep the equation's bonds while they lay together on the surface, so only their energy apart is given.", "Other bonds changed too, or an inhibitor was pushed up, and the energies include that."]}}, "log10_rate_of_the_fastest_reaction_per_site_per_second": {"r²SCAN+rVV10": [-2.1, -2.1, -2.0], "rev-vdW-DF2": [-4.9, -4.2, -3.8], "optB88-vdW": [-2.4, -2.3, -2.2], "HSE06-D3(BJ)": [-4.0, -3.5, -3.2], "spread": [2.8, 2.1, 1.8]}, "other_reactions": [{"doubts": ["Some of these results are doubtful; see the notes after them."], "notes_on_the_results": {"doubts": ["At 400 °C its product mostly falls back.", "Its saddle wasn't followed down to the reactants and the products."]}}, {"doubts": ["Some of these results are doubtful; see the notes after them."], "r²SCAN+rVV10": {"top_eV": 0.21, "reaction_energy_with_the_by_product_in_the_gas_eV": -0.16}, "notes_on_the_results": {"doubts": ["Its saddle wasn't followed down to the reactants and the products.", "Its saddle is so flat that the precursor's and the reacting atoms' vibrations show no unstable mode, so it may be only a shoulder.", "Other bonds changed too, or an inhibitor was pushed up, and the energies include that."]}}], "notes_on_the_results": {"doubts": ["D3's coefficients for Mo switch near these structures, by a step of about 0.15 eV for each such atom, so HSE06-D3(BJ)'s values are less sure."]}}}, "precursor_on_a_layer_with_one_molecule_missing": {"HfO₂": {"note": "These take the layer as given, though r²SCAN+rVV10 doesn't show it to stay at 250 or 400 or 550 °C.", "cell": "1.19 nm², with 149 atoms in the slab and its layer, 1×1 k-points and a cutoff of 540 eV", "doubts": ["Some of these results are doubtful; see the notes after them."], "not_searched": ["The clean face's reaction O–H* + MoO₂Cl₂ → O–MoOCl₂(OH)* wasn't searched here.", "The products of scission of its Mo–Cl bond were only the bound precursor, with a bridging ligand."], "whole_molecule": {"held_by": "bonding of its Mo to the face's O, bonding of its O to the face's Hf and bonding of its Cl to the face's Hf", "shortest_distances_Å": {"its Mo to the face's O": 2.04, "its O to the face's Hf": 2.38}, "height_of_its_Mo_above_the_undisturbed_layer's_highest_heavy_atom_Å": -4.0, "bader_charge_of_the_bound_molecule_e": -0.22, "binding_energy_eV": {"r²SCAN+rVV10": -1.29, "rev-vdW-DF2": -0.87, "optB88-vdW": -1.14, "HSE06-D3(BJ)": -1.29, "spread": "0.42 eV (33%)"}, "vibrations": "estimated", "desorption": {"log10_prefactor_per_second_at_400_C": 18.3, "log10_rate_constant_per_second": {"r²SCAN+rVV10": [6.0, 8.7, 10.5], "rev-vdW-DF2": [10.0, 11.9, 13.0], "optB88-vdW": [7.4, 9.8, 11.4], "HSE06-D3(BJ)": [6.0, 8.8, 10.5], "spread": [4.0, 3.2, 2.5]}}}, "fastest_reaction_by_r²SCAN+rVV10_at_400_C": {"doubts": ["Some of these results are doubtful; see the notes after them."], "sort": "exchange of its Cl with the face's O–H", "lengths_at_its_top_Å": {"O–H, parting": 1.4, "H–Cl, forming": 1.44, "Mo–O, forming": 1.89}, "barrier_eV": {"r²SCAN+rVV10": 1.26, "rev-vdW-DF2": 1.03, "optB88-vdW": 1.05, "HSE06-D3(BJ)": 1.28, "spread": "0.25 eV (20%)"}, "top_eV": {"r²SCAN+rVV10": -0.03, "rev-vdW-DF2": 0.16, "optB88-vdW": -0.09, "HSE06-D3(BJ)": -0.01, "spread": "0.25 eV"}, "reaction_energy_with_the_by_product_in_the_gas_eV": {"r²SCAN+rVV10": -0.41, "rev-vdW-DF2": -0.22, "optB88-vdW": -0.4, "HSE06-D3(BJ)": -0.64, "spread": "0.42 eV (102%)"}, "vibrations": "calculated and from the clean face and estimated", "log10_prefactor_per_second_at_400_C": 13.2, "notes_on_the_results": {"doubts": ["Its own way in had a hump, which isn't counted, since in the learned potential another pose gets to the face more easily. No path between the two was searched.", "In DFT its products didn't keep the equation's bonds while they lay together on the surface, so only their energy apart is given.", "Other bonds changed too, or an inhibitor was pushed up, and the energies include that."]}}, "log10_rate_of_the_fastest_reaction_per_site_per_second": {"r²SCAN+rVV10": [-0.7, -0.8, -0.9], "rev-vdW-DF2": [-2.5, -2.2, -2.0], "optB88-vdW": [-0.1, -0.3, -0.5], "HSE06-D3(BJ)": [-0.9, -1.0, -1.0], "spread": [2.4, 1.5]}, "notes_on_the_results": {"doubts": ["Other bonds changed too, or an inhibitor was pushed up, and the energies include that.", "D3's coefficients for Mo switch near these structures, by a step of about 0.14 eV for each such atom, so HSE06-D3(BJ)'s values are less sure."]}}}, "comparison": {"about": "These are calculated steps on ideal slabs, and no forecast of whether or where a film grows, even where the methods agree. A rule that we built on such steps called 22 of 50 published cases of selective deposition rightly (44%), where always saying “no selectivity” gets 25. What follows comes from the same states as the rates above. The precursor's uptake is how often an empty site gains it for at least a second. Where the bound molecule stays that long, every collision is assumed to count, less any that a calculated saddle before that state turns back. Otherwise it's the collisions times the chance of its likeliest reaction that leaves its central atom there. It has a range where a product can fall back or carry that atom off, or where the whole molecule, if it ignored its neighbours, would fill most sites but leaves within a second, as the further step that uses that state up takes a second or no time. Where r²SCAN+rVV10 has a by-product leave within that second, its calculated exit is the further step, and gives no range. By our own criterion the inhibitor stays where a lone molecule takes the layer's form within 100 s at 100 Pa, and then can't return to the gas within a second. A form that loses an H to a metal, or an acidic one to a bare metallic nitride's N or a metal's adsorbed O (whose hop to the metal is assumed), stays instead unless it's over 0.2 eV uphill in free energy, with that H adsorbed or gone as H₂ at 0.1 Pa, and always where we lack the H's energy. The layer is then taken to be complete, unless heat removes one of its molecules, or takes one over the top of a scission on a metal (other than a β hydrogen's), within a second, which may only thin it, and the precursor then has no rate. Nor has it where a form that wouldn't last crosses such a top, or loses one of two fragments other than H, sooner than it returns to the gas. Otherwise, where no form stays the surface is taken to be clean, though a few molecules may still break there, and where only another form does, whose layer wasn't calculated, the precursor has no rate. A layer is full by our own cut-off on what a further molecule gains, and a missing molecule's site is as it was before the inhibitor came. Further bonds, cross-links and reactions of a molecule's leftover ligands are left out, and only a few sorts of loss were searched. A form that has given off a by-product is assumed not to return, though on a hydroxylated oxide it might, by taking a neighbouring OH's proton.", "the_inhibitor's_fate": {"H-covered Co": {"r²SCAN+rVV10": ["doesn't stay", "doesn't stay", "doesn't stay"], "rev-vdW-DF2": ["doesn't stay", "doesn't stay", "doesn't stay"], "optB88-vdW": ["doesn't stay", "doesn't stay", "doesn't stay"]}, "HfO₂": {"r²SCAN+rVV10": ["thins or decomposes", "thins or decomposes", "thins or decomposes"], "rev-vdW-DF2": ["thins or decomposes", "thins or decomposes", "thins or decomposes"], "optB88-vdW": ["thins or decomposes", "thins or decomposes", "thins or decomposes"], "HSE06-D3(BJ)": ["thins or decomposes", "thins or decomposes", "thins or decomposes"], "ωB97M-V": ["thins or decomposes", "thins or decomposes", "thins or decomposes"]}}, "log10_of_the_precursor's_uptake_on_H-covered Co_over_that_on_HfO₂": {"without the inhibitor": {"r²SCAN+rVV10": ["-24.6 to -12.4", "-22.7 to -10.3", "-21.5 to -8.9"], "rev-vdW-DF2": ["-26.6 to -15.2", "-24.2 to -12.5", "-22.6 to -10.6"], "optB88-vdW": ["-25.5 to -14.3", "-23.4 to -11.8", "-22.0 to -10.1"], "spread": [2.8, 2.2, 1.7]}}, "at_400_C": {"the inhibitor": "By r²SCAN+rVV10, on H-covered Co the inhibitor doesn't stay, and on HfO₂ it thins or decomposes. On HfO₂ heat removes a better-held molecule of the layer in very roughly 10^-8 s (C₆H₆N* + H* → aniline, +1.1 eV). What that leaves can differ from the calculated gap.", "without the inhibitor": "By r²SCAN+rVV10, on H-covered Co the precursor is taken up by reacting (MoO₂Cl₂ → MoO₂Cl* + Cl*), at under 10^-10 s⁻¹, or at about 10^-6 s⁻¹ if that product, which can fall back, is used up at once. On H-covered Co every H is taken to stay, but some may leave as H₂ at this temperature, and the uptake at the freed atoms, which is left out, could be far faster and so overturn any lead of the other face's. On HfO₂ the precursor is taken up by reacting (O–H* + MoO₂Cl₂ → O–MoO₂Cl* + HCl), at very roughly 10^4 s⁻¹. On HfO₂ the top is approximate, so the rate is rough. Its calculated uptake is at least tenfold faster on HfO₂ by all 3 methods."}}}